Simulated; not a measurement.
{"formula": "Au2InSn", "space_group": "Pmmn", "property": "surface energy and work function", "of": {"face": "(0 1 0)", "terminations": ["InSn, with 2 Au at 1.41 Å beneath it as cut", "2 Au, with InSn at 1.41 Å beneath it as cut"]}, "method": {"name": "r²SCAN on a slab", "program": "dft", "known_error": "In our r²SCAN tests, work functions were 0.2 eV too low on average and up to 0.7 (37 faces of 16 crystals), and five elements' mean surface energies within 21% of measurement; compounds' are untested."}, "notes": ["The surface stress is rough: in our test on one face of a metal, it went from 0.8 to 1.9 N/m with the mesh and the thickness.", "The slab's two sides differ, so its energy and stress are their means, and any pair of numbers is in the order of the terminations.", "The slab is bare and stoichiometric. A learned potential (PET-OMat) chose its cut and starting positions, from which r²SCAN relaxed it, with its middle held. A reconstruction may have been missed, and no other thickness was tried.", "The values leave out spin–orbit coupling."], "values": {"mean_surface_energy_J_per_m2": 1.02, "work_function_eV": [4.02, 4.7], "mean_tensile_surface_stress_averaged_over_directions_N_per_m": 0.4, "outer_atoms_move_out_from_slab_middle_A": [{"In": -0.39, "Sn": 0.05}, {"Au": -0.03}]}, "structure": {"origin_choice": 2, "cell": {"a": 4.337, "b": 5.628, "c": 7.375}, "sites": [["Au", "4e", 0.25, 0.5017, 0.2493], ["In", "2a", 0.25, 0.25, 0.584], ["Sn", "2b", 0.25, 0.75, 0.9104]], "relaxed_in": "r²SCAN", "starting_structure": "a calculated one from the Alexandria database", "slab": {"atoms": 24, "thickness_A": 16.9, "surface_cell": {"a": 4.34, "b": 7.38, "gamma": 90.0}}}, "ground_state": {"method": "r²SCAN", "program": "dft", "energy_above_hull_meV_per_atom": 0, "magnetic_order": "none"}, "notes_on_the_results": {"notes": ["The cut breaks 9.4 Au–In (2.85 to 2.86 Å), 9.4 Au–Sn (2.85 to 2.86 Å) and 6.3 Au–Au (2.80 to 2.83 Å) bonds per nm², for the two new faces together.", "Another cut of this face gives 1.0 J/m².", "The remaining notes are on the crystal's structure and ground state.", "The crystal's relaxation began in space group P2_1/m with 8 atoms in the primitive cell, and ended within 0.03 Å of the higher symmetry of space group Pmmn."]}, "run_times": {"this_property": ["The learned potential PET-OMat, first guess at the structure, which DFT may not use (8 atoms): 7 s on 4 vCPUs (AMD EPYC).", "The learned potential PET-OMat, screening and relaxations of candidate slabs, 3 runs (at most 112 atoms): from 58 s (1 face) to 3.2 min (14 faces) on 16 vCPUs, summing to 5.2 min.", "r²SCAN relaxation in a fixed cell, 6 runs (cell with vacuum): from 24 s (16 atoms, 63 k-points, 4 steps) to 4.0 min (48 atoms, 25 k-points, 5 steps) on 16 vCPUs (Intel Xeon), summing to 8.2 min.", "r²SCAN single point, 10 runs: from 25 s (8 atoms, 1,170 k-points) to 6.1 min (48 atoms, 49 k-points, cell with vacuum) on 16 vCPUs (Intel Xeon), summing to 14 min.", "Together these used 7.2 vCPU-hours.", "These runs were for 6 cuts of its faces together."]}}